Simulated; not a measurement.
{"formula": "LiPd2Ge", "space_group": "Fm-3m", "property": "sound speeds, the Debye temperature, and rough estimates of the thermal conductivity", "method": {"name": "Christoffel's equation for sound, starting from the crystal as relaxed in SCAN", "program": "VASP 6.6.1", "run_in": "SCAN", "by_quantity": ["Debye temperature, longitudinal speed of sound, transverse speed of sound: SCAN, from the elastic constants"], "in_general": "The elastic constants, from strained cells in the ground state's own method, give the speeds and the Debye temperature. Cahill's model gives the conductivity of a glass, and Slack's formula a rough one for the crystal, with no scattering calculated and the anharmonicity guessed from Poisson's ratio. In our test on 51 measured crystals, with r²SCAN's elastic constants, Slack's was typically off by a factor of 2.6, either way. The ground state's own program gives the stresses. Our own scripts fit the elastic constants to them, and apply the published formulas."}, "structure": {"cell": {"a": 5.989}, "sites": [["Li", "4a", 0, 0, 0], ["Pd", "8c", 0.25, 0.25, 0.25], ["Ge", "4b", 0.5, 0.5, 0.5]], "relaxed_in": "SCAN", "starting_structure": "a calculated one from the Materials Project"}, "values": {"longitudinal_sound_speed_of_a_polycrystal_in_km/s": 4.51, "shear_sound_speed_of_a_polycrystal_in_km/s": 1.88, "Debye_mean_of_the_sound_speeds_in_km/s": 1.96, "highest_sound_speed_in_any_direction_in_km/s": 5.16, "lowest_sound_speed_in_any_direction_in_km/s": 0.91, "acoustic_impedance_of_a_polycrystal_in_MRayl": 40.8, "Debye_temperature_from_the_elastic_constants_in_K": 246, "least_lattice_thermal_conductivity_at_300_K_by_Cahill's_model_in_W/(m_K)": 0.75, "lattice_thermal_conductivity_at_300_K_by_Slack's_formula_in_W/(m_K)": null}, "notes_on_the_results": {"notes": ["Sound, from the elastic constants by VASP's SCAN: in a polycrystal 4.51 km/s lengthwise and 1.88 in shear, from a bulk modulus of 141 GPa, a shear modulus of 31.9 GPa and a density of 9.04 g/cm³. Its acoustic impedance is 40.8 MRayl.", "The three waves' speeds in km/s are 4.09, 2.87 and 2.87 along a. Over all directions they range from 0.91 to 5.16.", "Debye temperature: 246 K, from a mean speed of 1.96 km/s, which is over the single crystal's directions and weights the slowest waves most.", "Cahill's model gives 0.75 W/(m K) at 300 K for the conductivity that its lattice would have as a glass, which is roughly the least that it could have.", "In SCAN it is a metal, whose electrons carry and scatter heat, so Slack's estimate is left out."]}, "run_times": {"this_calculation": ["The learned potential PET-OMat, finite-difference Hessian to precondition DFT's relaxation, 2 runs (4 atoms): 10 to 11 s each on 4 vCPUs (AMD EPYC).", "VASP, SCAN relaxation in a fixed cell for the elastic constants, 2 runs (4 atoms, 18×18×18 k-mesh, 2 steps): 14 to 18 min each on 16 vCPUs (AMD EPYC).", "Together these used 8.3 vCPU-hours."]}}